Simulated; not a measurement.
{"formula": "CaFe2Si2", "space_group": "I4/mmm", "property": "core-level shift in X-ray photoemission", "of": {"line": "Si 2p", "reference": "silicon, in space group 227"}, "method": {"name": "r²SCAN without spin–orbit coupling, with a core electron lifted to the Fermi level on one atom in a supercell of 60 atoms, and the valence electrons relaxed (ΔSCF). Our own script subtracts the reference crystal's result", "program": "VASP 6.6.1, with our DFT code and pydefect 0.10.1 for a charged supercell's images", "known_error": "Our only tests on magnets were ten lines of Fe, Co, Ni, NiO, Co₃Sn₂S₂, CuBi₂O₄ and VN (to which r²SCAN gives moments), of which divalent Cu's lay 1.5 eV below the measured one, and the others from 0.7 below to 0.4 above, while in ionic oxides without moments most lines were about 1 eV too high."}, "notes": ["The spins were started in the crystal's antiferromagnetic order. The reference, silicon, is calculated with no moments allowed, so any shift includes what the moments themselves do.", "The reference is counted from its valence band's top, so the shift is higher than it would be from its Fermi level, by up to its gap. The reference's hole is corrected for its periodic images, and that is subtracted with it.", "A positive shift is a higher binding energy than the reference's. The initial-state part is from the level's depth in the ground state, and the screening part is positive where the hole is screened less well than in the reference. Satellites, vibrations and surfaces are left out.", "The level's depth is from the crystal's own cell, and the screening part from two runs of the supercell with the same settings, with the hole and without. There the hole's atom is a species of its own, and the others may have softer PAW files.", "The reference was calculated at its measured structure.", "The remaining notes are on the crystal's structure and ground state.", "r²SCAN puts the magnetic metals Cr, Fe and Co too low in energy beside many of their compounds, so one that has been made can seem unstable, most of all where that element is among its competing phases.", "r²SCAN can give a metal moments that are too large, or that the real one lacks, and can choose the wrong order."], "caution": "The crystal's structure or ground state is in some doubt; see the notes after the results.", "structure": {"cell": {"a": 3.896, "c": 10.415}, "sites": [["Ca", "2a", 0, 0, 0], ["Fe", "4d", 0, 0.5, 0.25], ["Si", "4e", 0, 0, 0.3796]], "relaxed_in": "r²SCAN", "starting_structure": "a calculated one from the Materials Project"}, "values": {"binding_energy_from_the_fermi_level_eV": 98.18, "binding_energy_shift_eV": -0.61, "initial_state_part_eV": -0.23, "screening_part_eV": -0.37, "counted_from": "the Fermi level", "reference_counted_from": "the valence band's top"}, "ground_state": {"method": "r²SCAN", "program": "our DFT code", "energy_above_hull_meV_per_atom": 33, "magnetic_order": "antiferromagnetic"}, "notes_on_the_results": {"notes": ["The remaining notes are on the crystal's structure and ground state.", "In its magnetic order, a distortion strains the crystal by up to 1.4% and shifts atoms by up to 0.08 Å, which is averaged out in the structure that is given."]}, "run_times": {"this_property": ["Our DFT code, r²SCAN DFPT permittivity and Born charges with their ground state (2 atoms, 9×9×9 k-mesh, further k-points of its own for the field's response): 3 s on 4 vCPUs (AMD EPYC).", "pydefect, image-charge correction: 2 s on 4 vCPUs (AMD EPYC).", "Its runs, timed or not, include those on its reference."]}}